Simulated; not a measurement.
{"formula": "AgPd2F5", "space_group": "C2/m", "property": "refractive index and optical absorption", "method": {"name": "r²SCAN by independent particles, moved to HSE06's gap, without excitons, local fields, phonons or spin–orbit coupling", "program": "dft", "known_error": "We have no test on magnets, and in our tests on 54 other crystals with direct gaps over 1.2 eV, it missed the refractive index measured below the gap by 3% on average."}, "notes": ["The onsets share the error of HSE06's gap. In our one test on a magnet of a 4d or 5d metal HSE06's gap was about 2 eV wider than the measured one, and in 44 magnetic insulators of 3d metals it missed by 0.7 eV on average.", "The remaining notes are on the crystal's structure and ground state.", "r²SCAN can choose the wrong magnetic order, or give one to a crystal that really has none."], "caution": "Some of these results are doubtful; see the notes after them.", "values": {"refractive_index_at_long_wavelengths": 1.89, "electronic_permittivity": 3.56, "refractive_index_at_589_nm": 1.97, "refractive_index_at_589_nm_by_polarisation": {"at 26° from c": 1.93, "along b": 1.96, "at 50° from a": 2.03}, "birefringence_at_long_wavelengths": 0.086, "birefringence_at_589_nm": 0.097, "abbe_number": null, "onset_of_direct_absorption_at_1_per_μm_eV": 2.59, "onset_above_band_gap_eV": 0.23, "onset_of_direct_absorption_at_10_per_μm_eV": 3.7, "direct_absorption_at_589_nm_per_μm": 0, "efficiency_of_an_ideal_solar_cell_0.5_μm_thick_by_direct_absorption_percent": 9.9}, "structure": {"cell": {"a": 11.661, "b": 7.066, "c": 6.093, "beta": 114.2}, "sites": [["Ag", "4i", 0.4157, 0, 0.6427], ["Pd", "2a", 0, 0, 0], ["Pd", "2c", 0, 0, 0.5], ["Pd", "4e", 0.25, 0.25, 0], ["F", "4i", 0.3636, 0, 0.0794], ["F", "8j", 0.1232, 0.197, 0.174], ["F", "8j", 0.1259, 0.2049, 0.6239]], "relaxed_in": "r²SCAN", "starting_structure": "a calculated one, made by putting other elements into a structure from the Materials Project or the Crystallography Open Database and relaxing it with the learned potential PET-OMat"}, "ground_state": {"method": "r²SCAN", "program": "dft", "energy_above_hull_meV_per_atom": 56, "magnetic_order": "antiferromagnetic"}, "notes_on_the_results": {"notes": ["Every transition is moved up by 1.65 eV, which makes the least direct gap 2.36 eV, as in HSE06. That is also its band gap.", "The transition across r²SCAN's least direct gap is forbidden or nearly so: its Kane energy 2|p|²/m is under 0.01 eV. No transition at that point up to 3.0 eV higher has a mean Kane energy of 1 eV.", "Some polarisation reaches 1 per μm at 2.55 eV, and at 2.79 eV all of them do, a spread of 0.23 eV. The first polarisation lies at 29° from c and the last along b, 90° apart.", "Up to 9 eV, the mean ε₂, smoothed, has peaks of 0.37 at 2.8 eV, 2.7 at 4.0 eV and 4.3 at 8.5 eV.", "The mean index rises by 0.1185 from 656 to 486 nm, for an Abbe number of 8.2, which doesn't count, since the crystal absorbs at or near those wavelengths.", "Sunlight (AM1.5G) offers 8.0 mA/cm² above the band gap of 2.36 eV, of which a film 500 nm thick on a mirror, with no reflection at its front, absorbs 5.2. With only the radiative loss of a perfect absorber with that gap, a film's efficiency would be 9.9%. That is as uncertain as the absorption near the edge.", "The shift exceeds the gap that it corrects, so the strength of the absorption near the edge is uncertain. Where that absorption is strong, the index is uncertain too, even at long wavelengths. In a magnet one shift for all transitions is crude, and those within an ion's own shell, which colour many such crystals, are missing.", "The remaining notes are on the crystal's structure and ground state.", "The crystal's relaxation began in space group Imma with 16 atoms in the primitive cell, and didn't keep that symmetry.", "Without a U, the gap in r²SCAN of a compound with moments on an open d shell can be several times too narrow."]}, "run_times": {"this_property": ["HSE06 single point with band energies (32 atoms, 15 k-points, bands at 7 k-points, spin-polarised): 61 s on 32 vCPUs (AMD EPYC).", "r²SCAN single point with independent-particle optics, 2 runs (32 atoms, 108 k-points, spin-polarised): 41 s (1 k-point for the optics, 82 empty bands) and 63 min (137 empty bands) on 16 vCPUs (AMD EPYC).", "Together these used 18 vCPU-hours."]}}